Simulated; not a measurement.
{"formula": "Na3AgZr2Se6", "space_group": "C2/m", "property": "electric field gradients and quadrupole couplings", "method": {"name": "r²SCAN", "program": "dft", "known_error": "In our tests on 74 crystals, 83 quadrupole couplings of various elements lay typically 10% from the measured ones, and within 25% four times in five, though small ones can be far off."}, "notes": ["The gradients are for atoms at rest. Vzz is the tensor's principal value of largest size. A coupling is the size of eQVzz/h, for the isotope's tabulated quadrupole moment Q (Stone, IAEA, INDC(NDS)-0833, 2021). A site's number counts its element's sites in the structure's order.", "The remaining notes are on the crystal's structure and ground state.", "r²SCAN puts Cu's and Ag's filled d levels too high, so such a compound's gap is typically 0.6 to 1.1 eV too narrow, and can close."], "values": {"sites": {"Na1": {"Vzz_1e21_V_per_m2": -0.75, "asymmetry": 0.04, "Vzz_axis": "towards a neighbouring Se", "isotope": "23Na", "quadrupole_coupling_size_MHz": 1.9, "highest_NQR_line_MHz": 0.95}, "Na2": {"Vzz_1e21_V_per_m2": 0.4, "asymmetry": 0.75, "Vzz_axis": "at 88° to its shortest bond (to Se)", "isotope": "23Na", "quadrupole_coupling_size_MHz": 1.01, "highest_NQR_line_MHz": 0.55}, "Ag": {"Vzz_1e21_V_per_m2": 2.37, "asymmetry": 0.17}, "Zr": {"Vzz_1e21_V_per_m2": -1.18, "asymmetry": 0.24, "isotope": "91Zr", "quadrupole_coupling_size_MHz": 5.02, "highest_NQR_line_MHz": 1.49}, "Se1": {"Vzz_1e21_V_per_m2": 1.26, "asymmetry": 0.23}, "Se2": {"Vzz_1e21_V_per_m2": 1.68, "asymmetry": 0.1}}}, "structure": {"cell": {"a": 6.901, "b": 11.968, "c": 7.247, "beta": 108.62}, "sites": [["Na", "2a", 0, 0, 0], ["Na", "4g", 0, 0.3424, 0], ["Ag", "2d", 0, 0.5, 0.5], ["Zr", "4h", 0, 0.1687, 0.5], ["Se", "4i", 0.2198, 0, 0.7228], ["Se", "8j", 0.2462, 0.178, 0.2745]], "relaxed_in": "r²SCAN", "starting_structure": "a calculated one from the Alexandria database"}, "ground_state": {"method": "r²SCAN", "program": "dft", "energy_above_hull_meV_per_atom": 18, "magnetic_order": "none"}, "run_times": {"this_property": ["r²SCAN single point with electric field gradients (12 atoms, 180 k-points): 8 s on 16 vCPUs (Intel Xeon)."]}}